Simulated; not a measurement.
{"subject": "A step of wet etching: the Si–Si bond of Si(OH)–Si at a corner of a ten-atom cage cut from silicon and capped with H, as on a (111) face, attacked in water by HF₂⁻, with 3 further water molecules", "context": "The cluster is a free molecule that stands for one site of silicon, with no lattice to hold it. The etchant is met in buffered and dilute HF. Clusters and etchants are crossed systematically, so this needn't be a workable etch, and one step's rate isn't a film's etch rate.", "cluster_smiles": "O[Si:1]12[SiH2][SiH]3[SiH2][SiH]([SiH2][SiH]([SiH2]3)[SiH2:2]1)[SiH2]2", "etchant_smiles": "[F-:3].F", "numbered_atoms": "1 is the centre, 2 leaves it, and 3 or an atom like it attacks. Protons on N, O, S and halogens are free to move, so the names are of the starting forms.", "total_charge": -1, "method": {"search": "A learned potential (OrbMol-v2), with a correction for the solvent that we fitted to DFT, searched at random for the complexes, intermediates and saddles, with protons passing directly or by way of the other molecules. It kept only paths on which the named etchant breaks the named bond, though a water may bind the centre too, and which leave the cluster's other bonds whole. So an attack by another of the molecules, on another bond or on a capping group may be faster. Most of that search ran on a quicker network that we taught to copy the potential, which then refined the lowest. All structures are closed shells, so no path by way of radicals, or of the solid's own electrons and holes, was searched.", "structures_and_vibrations": "B3LYP-D4 in PySCF, in a C-PCM continuum of water with SMD's radii (but at least 2 Å for metals), then converged the lowest candidates, followed each saddle downhill to both its ends by relaxations in short steps, and gave the vibrations, by differences of its forces. Its basis is def2-SVP on H to F, and def2-TZVP on heavier atoms without the main groups' f functions, with diffuse functions on N, chalcogens and halogens. Every structure, vibration and energy here is from DFT or beyond. ", "energies": "Final energies are single points by PySCF, in the def2-TZVPD basis with density fitting, in SMD's continuum of water at 25 °C, with SMD18's radii for Br and I and at least 2 Å for each metal. Elements past Kr have def2's scalar-relativistic core potentials, and there is no other relativity, no spin–orbit coupling and no counterpoise correction. The second continuum is C-PCM, with 1.2 times the van der Waals radii (1.32 Å for H, and at least 2.4 Å for metals) and no surface tensions. The values in a vacuum are on the same structures. There most ions with two or more negative charges don't bind their last electrons, which only the basis holds in. CCSD(T) is a composite estimate of its basis limit in a vacuum, with ωB97M-V's solvation energy added: Hartree–Fock in quadruple zeta, MP2's correlation extrapolated from triple and quadruple zeta (both by PySCF), and Psi4's DLPNO-CCSD(T) less its local MP2 in triple zeta, with its normal cut-offs, but for a tight one on pairs and looser ones on triples. The bases are jun-cc-pV(n+d)Z for H, B to F and Al to Cl, cc-pwCVnZ for the d block, and aug-cc-pwCVnZ less its highest diffuse shell for the heavier p block, with core potentials from Cu on. The d block's outer cores and the heavier p block's d shells are correlated, and other cores are frozen. On 14 small reactions of ours, the local approximation was 0.014 eV (0.6% of their mean size) from canonical CCSD(T) on average, and at most 0.04 eV (3%), and bound every complex a little too weakly.", "charges_and_bond_orders": "Charges, Wiberg's bond orders (both in intrinsic atomic orbitals) and frontier levels are ωB97M-V's in SMD. Atoms are numbered by their lines in that point's own structure, and angles are in degrees.", "free_energies": "A free energy adds to each method's energy the zero-point and thermal terms of a rigid rotor and harmonic oscillator, with Grimme's free-rotor entropy for soft modes, at 1 mol/L. Each state is the lowest arrangement that was found for it, with no symmetry number or entropy of conformers, so values are for one bond. Changes of conformer and of hydrogen bonds, the moves of protons away from an intermediate's centre or within the reactants' and products' complexes, and a metal's uptake of water are all taken to be fast.", "barriers_and_rates": "The barrier is the largest rise in free energy along the path, from the separate reactants, their complex, or any intermediate that is reached before that rise's top. B3LYP-D4, with estimated thermal terms, judges which minima off the path are so reached. But where such a minimum seemed deep enough to raise the barrier, and its way in lay within about 30 kJ/mol of that top, ωB97M-V at 25 °C settles it for all methods. Every method's barrier is along the path that is lowest by ωB97M-V, which needn't be its own lowest. Rates are Eyring's, with no tunnelling or recrossing. The continuum is that of pure water at 25 °C at every temperature, which is a rough stand-in for a hot or concentrated bath, and its own entropy is counted in the energy. Bringing molecules together costs a gas's entropy here, so a barrier from the separate reactants probably grows too fast with temperature, by roughly 15 kJ/mol in 100 K, and these rates give no reliable activation energy."}, "known_errors": "These calculations missed their check against measurements, in every method. On 31 measured rates of molecules in water, ωB97M-V's barriers are 13 kJ/mol (17%) off on average, which is over a hundredfold in rate. It orders 49 of 53 clearly different pairs of molecules' rates rightly, but its differences are about as far off as the measured ones are large. Against 19 etch rates of Si, Ge and their compounds, each taken as one site's barrier, it's 27 kJ/mol (30%) off, and orders only 16 of 21 clear pairs rightly, so it doesn't predict selectivities. Its 22 activation energies are 30 kJ/mol (51%) too low on average. No molecule tested an oxidation, fluoride's attack on Si, or any bond of Si or Ge but Si–O, and nothing tested HfO₂, ZrO₂, a low-k film or any III–V compound but AlN. For Si–Si and Si–H bonds, ωB97M-V's barriers are 4 kJ/mol (5%) off on average against five etch rates of silicon, in baths with no oxidant. In our own tests, three new searches in place of the one, with an earlier and less thorough way of following them up, moved 102 barriers by 4 kJ/mol (6%) on average, 13 of them by over 10, and by at most 26. Converging and vibrating the structures again in a triple-zeta basis on every atom moved 21 smaller cases' barriers by 1.2 kJ/mol (1.4%) on average, and by at most 4. The forces leave out the grid's response. Adding it, on a finer grid, moved 34 structures' free energies by 0.3 kJ/mol on average (0.4% of a typical barrier), and by at most 3.", "separate_reactants": {"about": "The zero of every level is the cluster alone at 1 mol/L, and the etchant together with its waters at 1 mol/L, each in the continuum. The etchant's waters are arranged as in a further search, for forms with fewer hydrogen bonds, whose softer vibrations lower the free energy. ", "cluster": {"centre": "Si2", "centre's_charge": 0.55, "centre's_neighbours": [{"atoms": "Si2–Si10", "group": "SiH₂(Si), which leaves", "length_ang": 2.346, "bond_order": 0.97, "charge": 0.21}, {"atoms": "Si2–O1", "group": "OH", "length_ang": 1.681, "bond_order": 0.74, "charge": -0.9, "hydrogen_bonds_accepted": 0, "angle_from_the_leaving_atom": 106}, {"atoms": "Si2–Si3", "group": "SiH₂(Si)", "length_ang": 2.354, "bond_order": 0.95, "charge": 0.19, "angle_from_the_leaving_atom": 109}, {"atoms": "Si2–Si11", "group": "SiH₂(Si)", "length_ang": 2.354, "bond_order": 0.95, "charge": 0.19, "angle_from_the_leaving_atom": 109}], "highest_filled_eV": -9.051, "lowest_empty_eV": 0.163}, "etchant_with_its_waters": {"molecules": "HF₂⁻ + 3 H₂O", "highest_filled_eV": -11.33, "imaginary_modes_counted_as_real_per_cm": ["52i"]}}, "mechanism": "associative: the centre takes a new group, and the bond breaks afterwards", "lowest_path_found": [{"point": "the reactants' complex", "molecules": "Si₁₀H₁₆O + HF₂⁻ + 3 H₂O", "free_energy_at_25_C_kJ_per_mol": {"ωB97M-V": 26.8, "PBE0-D3(BJ)": 21.9, "r²SCAN-D4": 17.2, "LC-ωPBE-D3(BJ)": 30.0, "ωB97M-V in C-PCM": 26.3}, "energy_without_thermal_terms_by_ωB97M-V_kJ_per_mol": -48.1, "centre": "Si2", "centre's_charge": 0.55, "centre's_neighbours": [{"atoms": "Si2–Si10", "group": "SiH₂(Si), which leaves", "length_ang": 2.356, "bond_order": 0.94, "charge": 0.18}, {"atoms": "Si2–O1", "group": "OH", "length_ang": 1.67, "bond_order": 0.76, "charge": -0.9, "hydrogen_bonds_accepted": 1, "angle_from_the_leaving_atom": 112}, {"atoms": "Si2–Si3", "group": "SiH₂(Si)", "length_ang": 2.348, "bond_order": 0.97, "charge": 0.21, "angle_from_the_leaving_atom": 108}, {"atoms": "Si2–Si11", "group": "SiH₂(Si)", "length_ang": 2.354, "bond_order": 0.95, "charge": 0.19, "angle_from_the_leaving_atom": 109}]}, {"point": "saddle 1", "what": "Between the two ends of its descents, Si2–F13 forms.", "unstable_mode_per_cm": "111i", "that_mode_mostly_changes": ["Si2–F13"], "free_energy_at_25_C_kJ_per_mol": {"ωB97M-V": 62.3, "PBE0-D3(BJ)": 67.7, "r²SCAN-D4": 56.7, "LC-ωPBE-D3(BJ)": 74.2, "ωB97M-V in C-PCM": 62.1}, "energy_without_thermal_terms_by_ωB97M-V_kJ_per_mol": -16.9, "centre": "Si2", "centre's_charge": 0.67, "centre's_neighbours": [{"atoms": "Si2–Si10", "group": "SiH₂(Si), which leaves", "length_ang": 2.348, "bond_order": 0.94, "charge": 0.2}, {"atoms": "Si2–O1", "group": "OH", "length_ang": 1.703, "bond_order": 0.7, "charge": -0.86, "hydrogen_bonds_accepted": 1, "angle_from_the_leaving_atom": 118}, {"atoms": "Si2–Si3", "group": "SiH₂(Si)", "length_ang": 2.414, "bond_order": 0.85, "charge": 0.11, "angle_from_the_leaving_atom": 99}, {"atoms": "Si2–Si11", "group": "SiH₂(Si)", "length_ang": 2.353, "bond_order": 0.93, "charge": 0.19, "angle_from_the_leaving_atom": 119}, {"atoms": "Si2–F13", "group": "F", "length_ang": 2.159, "bond_order": 0.19, "charge": -0.66, "hydrogen_bonds_accepted": 2, "angle_from_the_leaving_atom": 85}]}, {"point": "intermediate 1", "what": "an adduct", "molecules": "Si₁₀H₁₆OF⁻ + HF + 3 H₂O", "free_energy_at_25_C_kJ_per_mol": {"ωB97M-V": 50.4, "PBE0-D3(BJ)": 55.1, "r²SCAN-D4": 45.0, "LC-ωPBE-D3(BJ)": 66.5, "ωB97M-V in C-PCM": 44.5}, "energy_without_thermal_terms_by_ωB97M-V_kJ_per_mol": -30.5, "centre": "Si2", "centre's_charge": 0.81, "centre's_neighbours": [{"atoms": "Si2–Si10", "group": "SiH₂(Si), which leaves", "length_ang": 2.497, "bond_order": 0.75, "charge": 0.03}, {"atoms": "Si2–O1", "group": "OH", "length_ang": 1.711, "bond_order": 0.67, "charge": -0.87, "hydrogen_bonds_accepted": 1, "angle_from_the_leaving_atom": 86}, {"atoms": "Si2–Si3", "group": "SiH₂(Si)", "length_ang": 2.362, "bond_order": 0.91, "charge": 0.15, "angle_from_the_leaving_atom": 93}, {"atoms": "Si2–Si11", "group": "SiH₂(Si)", "length_ang": 2.358, "bond_order": 0.92, "charge": 0.17, "angle_from_the_leaving_atom": 93}, {"atoms": "Si2–F12", "group": "F", "length_ang": 1.835, "bond_order": 0.35, "charge": -0.65, "hydrogen_bonds_accepted": 1, "angle_from_the_leaving_atom": 176}]}, {"point": "held point 1", "what": "No lower saddle was found for this part, in which Si2–Si10 breaks and H33 moves from F13 to O16. In its place this is the structure relaxed with Si2–Si10 held apart, from which DFT falls to the bonded side when it's let go.", "force_left_on_that_bond_eV_per_ang": 0.04, "free_energy_at_25_C_kJ_per_mol": {"ωB97M-V": 72.5, "PBE0-D3(BJ)": 80.0, "r²SCAN-D4": 69.1, "LC-ωPBE-D3(BJ)": 101.8, "ωB97M-V in C-PCM": 69.7}, "energy_without_thermal_terms_by_ωB97M-V_kJ_per_mol": -0.1, "centre": "Si2", "centre's_charge": 1.12, "centre's_neighbours": [{"atoms": "Si2–Si10", "group": "SiH₂(Si), which leaves", "length_ang": 4.219, "bond_order": 0, "charge": -0.34}, {"atoms": "Si2–O1", "group": "OH", "length_ang": 1.649, "bond_order": 0.8, "charge": -0.89, "hydrogen_bonds_accepted": 1, "angle_from_the_leaving_atom": 94}, {"atoms": "Si2–Si3", "group": "SiH₂(Si)", "length_ang": 2.356, "bond_order": 0.93, "charge": 0.15, "angle_from_the_leaving_atom": 69}, {"atoms": "Si2–Si11", "group": "SiH₂(Si)", "length_ang": 2.354, "bond_order": 0.94, "charge": 0.17, "angle_from_the_leaving_atom": 70}, {"atoms": "Si2–F12", "group": "F", "length_ang": 1.653, "bond_order": 0.58, "charge": -0.6, "hydrogen_bonds_accepted": 0, "angle_from_the_leaving_atom": 159}]}, {"point": "intermediate 2", "what": "an intermediate with the bond broken and a new group on the centre", "molecules": "Si₁₀H₁₆OF⁻ + HF + 3 H₂O", "free_energy_at_25_C_kJ_per_mol": {"ωB97M-V": 57.2, "PBE0-D3(BJ)": 59.5, "r²SCAN-D4": 54.8, "LC-ωPBE-D3(BJ)": 78.7, "ωB97M-V in C-PCM": 53.2}, "energy_without_thermal_terms_by_ωB97M-V_kJ_per_mol": -19.6, "centre": "Si2", "centre's_charge": 0.99, "centre's_neighbours": [{"atoms": "Si2–Si10", "group": "SiH₂(Si), which leaves", "length_ang": 2.91, "bond_order": 0.38, "charge": -0.18}, {"atoms": "Si2–O1", "group": "OH", "length_ang": 1.681, "bond_order": 0.72, "charge": -0.88, "hydrogen_bonds_accepted": 1, "angle_from_the_leaving_atom": 86}, {"atoms": "Si2–Si3", "group": "SiH₂(Si)", "length_ang": 2.338, "bond_order": 0.94, "charge": 0.17, "angle_from_the_leaving_atom": 81}, {"atoms": "Si2–Si11", "group": "SiH₂(Si)", "length_ang": 2.337, "bond_order": 0.94, "charge": 0.17, "angle_from_the_leaving_atom": 81}, {"atoms": "Si2–F12", "group": "F", "length_ang": 1.71, "bond_order": 0.47, "charge": -0.65, "hydrogen_bonds_accepted": 0, "angle_from_the_leaving_atom": 178}]}, {"point": "saddle 2", "what": "Between the two ends of its descents, H34 moves from F13 to O14 and H35 moves from O14 to Si10.", "unstable_mode_per_cm": "894i", "that_mode_mostly_changes": ["O14–H35", "Si10–H35"], "free_energy_at_25_C_kJ_per_mol": {"ωB97M-V": 83.5, "PBE0-D3(BJ)": 83.2, "r²SCAN-D4": 67.8, "LC-ωPBE-D3(BJ)": 100.6, "ωB97M-V in C-PCM": 79.3}, "energy_without_thermal_terms_by_ωB97M-V_kJ_per_mol": 15.2, "centre": "Si2", "centre's_charge": 1.12, "centre's_neighbours": [{"atoms": "Si2–Si10", "group": "SiH₂(Si), which leaves", "length_ang": 3.84, "bond_order": 0, "charge": -0.06}, {"atoms": "Si2–O1", "group": "OH", "length_ang": 1.648, "bond_order": 0.79, "charge": -0.9, "hydrogen_bonds_accepted": 1, "angle_from_the_leaving_atom": 78}, {"atoms": "Si2–Si3", "group": "SiH₂(Si)", "length_ang": 2.364, "bond_order": 0.93, "charge": 0.15, "angle_from_the_leaving_atom": 76}, {"atoms": "Si2–Si11", "group": "SiH₂(Si)", "length_ang": 2.366, "bond_order": 0.93, "charge": 0.17, "angle_from_the_leaving_atom": 75}, {"atoms": "Si2–F12", "group": "F", "length_ang": 1.653, "bond_order": 0.58, "charge": -0.6, "hydrogen_bonds_accepted": 0, "angle_from_the_leaving_atom": 178}], "other_changing_bonds": [{"atoms": "Si10–H35", "length_ang": 1.864, "bond_order": 0.52}, {"atoms": "F13–H34", "length_ang": 1.38, "bond_order": 0.23}, {"atoms": "O14–H34", "length_ang": 1.055, "bond_order": 0.61}, {"atoms": "O14–H35", "length_ang": 1.232, "bond_order": 0.41}], "other_imaginary_modes_counted_as_real_per_cm": ["32i"]}, {"point": "the products' complex", "molecules": "Si₁₀H₁₇OF + F⁻ + 3 H₂O", "free_energy_at_25_C_kJ_per_mol": {"ωB97M-V": -52.3, "PBE0-D3(BJ)": -28.2, "r²SCAN-D4": -46.3, "LC-ωPBE-D3(BJ)": -34.4, "ωB97M-V in C-PCM": -47.7}, "energy_without_thermal_terms_by_ωB97M-V_kJ_per_mol": -115.3, "centre": "Si2", "centre's_charge": 1.13, "centre's_neighbours": [{"atoms": "Si2–Si10", "group": "SiH₃(Si), which leaves", "length_ang": 4.309, "bond_order": 0, "charge": 0.41}, {"atoms": "Si2–O1", "group": "OH", "length_ang": 1.633, "bond_order": 0.83, "charge": -0.91, "hydrogen_bonds_accepted": 1}, {"atoms": "Si2–Si3", "group": "SiH₂(Si)", "length_ang": 2.362, "bond_order": 0.93, "charge": 0.16}, {"atoms": "Si2–Si11", "group": "SiH₂(Si)", "length_ang": 2.365, "bond_order": 0.92, "charge": 0.14}, {"atoms": "Si2–F13", "group": "F", "length_ang": 1.649, "bond_order": 0.58, "charge": -0.6, "hydrogen_bonds_accepted": 0}], "imaginary_modes_counted_as_real_per_cm": ["13i"]}], "barrier": {"at_25_C_kJ_per_mol": {"ωB97M-V": 83.5, "PBE0-D3(BJ)": 83.2, "r²SCAN-D4": 69.1, "LC-ωPBE-D3(BJ)": 101.8, "ωB97M-V in C-PCM": 79.3}, "range_over_the_methods_kJ_per_mol": 32.7, "that_range_as_percent_of_ωB97M-V's_barrier": 39, "by_ωB97M-V_it_runs": "from the separate reactants to saddle 2", "its_parts_by_ωB97M-V_kJ_per_mol": {"energy_in_a_vacuum": -63.5, "the_continuum": 78.7, "zero_point_energy": 0.3, "thermal_enthalpy": -7.5, "minus_T_times_entropy": 75.5}, "the_same_rise_by_the_structures'_B3LYP-D4_kJ_per_mol": 92.1}, "rates": [{"celsius": 25, "barrier_by_ωB97M-V_kJ_per_mol": 83.5, "log10_of_the_rate_per_second_with_1_mol_per_L_of_etchant": {"ωB97M-V": -1.8, "PBE0-D3(BJ)": -1.8, "r²SCAN-D4": 0.7, "LC-ωPBE-D3(BJ)": -5.0, "ωB97M-V in C-PCM": -1.1}, "log10_of_the_dilute_rate_constant_from_the_separate_reactants_by_ωB97M-V_L_per_mol_s": -1.8}, {"celsius": 80, "barrier_by_ωB97M-V_kJ_per_mol": 96.9, "log10_of_the_rate_per_second_with_1_mol_per_L_of_etchant": {"ωB97M-V": -1.5, "PBE0-D3(BJ)": -1.4, "r²SCAN-D4": 0.7, "LC-ωPBE-D3(BJ)": -4.1, "ωB97M-V in C-PCM": -0.9}}], "net_reaction": {"about": "That bond's reaction with the neutral reagent, between separate molecules in the continuum with no explicit water, each at 1 mol/L but for water, which is pure. Against eight measured equilibria, ωB97M-V's net reactions are 28 kJ/mol (109%) too favourable for the four in which HF replaces a borate's OH, and 6 (47%) off on average for the rest. Against the NBS tables (Wagman et al., J. Phys. Chem. Ref. Data 11, Suppl. 2, 1982), ωB97M-V in SMD hydrates a lone HF 14 kJ/mol (43%) too weakly, and a water 4 kJ/mol (16%) too strongly, which by itself makes the side with HF too high.", "smiles": "F + O[Si]12[SiH2][SiH]3[SiH2][SiH]([SiH2][SiH]([SiH2]3)[SiH2]1)[SiH2]2 >> O[Si]1(F)[SiH2][SiH]2[SiH2][SiH]([SiH3])[SiH2][SiH]([SiH2]2)[SiH2]1", "free_energy_at_25_C_kJ_per_mol": {"ωB97M-V": -91.9, "PBE0-D3(BJ)": -67.5, "r²SCAN-D4": -83.9, "LC-ωPBE-D3(BJ)": -76.0, "CCSD(T)": -79.9, "ωB97M-V in C-PCM": -90.2}, "energy_without_thermal_terms_by_ωB97M-V_kJ_per_mol": -122.4}, "starts_in_the_search": 8775, "series": ["A bond at a corner of a ten-atom cage cut from silicon and capped with H, as on a (111) face, in which what changes is the centre's groups", "Si–Si bonds of a centre with OH in cages cut from silicon, in which what changes is the site", "M(OH)–M′ in a ten-atom cage, as on a (111) face, in which what changes is the elements", "Si(OH)–Si at a corner of a ten-atom cage cut from silicon and capped with H, as on a (111) face with each etchant"], "structures_ang": {"the separate cluster": ["O -0.204 -1.137 -3.693", "Si -0.153 -0.662 -2.081", "Si -1.852 0.890 -1.586", "Si -1.662 1.619 0.638", "Si -1.861 -0.221 2.080", "Si -0.174 -1.782 1.607", "Si 1.921 -0.771 1.915", "Si 2.133 1.068 0.473", "Si 0.438 2.621 0.945", "Si 1.940 0.347 -1.755", "Si -0.368 -2.497 -0.622", "H -1.012 -1.572 -4.009", "H -1.753 2.056 -2.509", "H -3.186 0.258 -1.796", "H -2.740 2.609 0.932", "H -3.199 -0.854 1.909", "H -1.745 0.231 3.494", "H -0.305 -2.957 2.518", "H 2.060 -0.318 3.327", "H 3.004 -1.756 1.640", "H 3.468 1.706 0.664", "H 0.571 3.803 0.047", "H 0.571 3.095 2.350", "H 3.023 -0.627 -2.067", "H 2.088 1.509 -2.676", "H 0.688 -3.506 -0.920", "H -1.691 -3.151 -0.827"], "the reactants' complex": ["O 0.756 2.334 0.889", "Si 0.807 0.817 0.191", "Si 3.004 0.014 0.399", "Si 3.188 -2.122 -0.560", "Si 2.618 -2.007 -2.833", "Si 0.416 -1.230 -3.060", "Si -1.043 -2.703 -1.963", "Si -0.481 -2.824 0.311", "Si 1.723 -3.602 0.520", "Si -0.641 -0.690 1.277", "Si 0.238 0.902 -2.092", "F -2.425 3.532 3.024", "F -4.010 2.031 2.309", "O -3.416 2.039 -0.353", "O 0.009 2.480 3.654", "O -1.420 3.785 0.515", "H -0.059 2.895 0.705", "H 3.384 -0.049 1.839", "H 3.949 0.947 -0.278", "H 4.591 -2.607 -0.417", "H 3.553 -1.091 -3.544", "H 2.743 -3.357 -3.451", "H 0.059 -1.151 -4.507", "H -0.954 -4.056 -2.580", "H -2.446 -2.225 -2.112", "H -1.410 -3.761 1.007", "H 1.843 -4.958 -0.087", "H 2.086 -3.713 1.960", "H -2.048 -0.211 1.182", "H -0.291 -0.781 2.722", "H -1.154 1.406 -2.257", "H 1.147 1.849 -2.800", "H -3.271 2.733 2.668", "H -3.029 1.188 -0.610", "H -3.698 1.918 0.581", "H -0.885 2.849 3.483", "H 0.395 2.394 2.759", "H -2.076 3.198 0.070", "H -1.753 3.826 1.440"], "saddle 1": ["O -1.624 -0.759 -1.686", "Si -0.395 -0.341 -0.585", "Si -1.139 -1.986 1.018", "Si 0.113 -2.142 3.003", "Si 0.132 -0.073 4.104", "Si 0.831 1.561 2.576", "Si 3.015 1.085 1.862", "Si 3.113 -1.064 0.929", "Si 2.344 -2.639 2.486", "Si 1.761 -1.178 -0.992", "Si -0.659 1.575 0.755", "F -2.086 1.923 -5.190", "F 0.087 1.084 -2.133", "O 0.176 0.236 -4.682", "O -1.984 2.474 -2.864", "O -3.822 0.960 -1.488", "H -1.467 -0.399 -2.575", "H -1.141 -3.362 0.427", "H -2.556 -1.740 1.436", "H -0.429 -3.190 3.920", "H -1.231 0.271 4.601", "H 1.042 -0.114 5.284", "H 0.815 2.903 3.231", "H 3.449 2.094 0.853", "H 3.954 1.180 3.016", "H 4.526 -1.372 0.555", "H 3.188 -2.615 3.715", "H 2.454 -4.004 1.896", "H 2.482 -0.513 -2.112", "H 1.642 -2.622 -1.357", "H -0.507 2.872 0.041", "H -2.037 1.564 1.333", "H -2.069 2.173 -4.175", "H -0.580 0.747 -5.025", "H 0.240 0.528 -3.743", "H -1.159 2.008 -2.543", "H -2.724 2.015 -2.390", "H -4.569 0.651 -2.022", "H -3.186 0.209 -1.479"], "intermediate 1": ["O 1.627 1.577 -1.206", "Si 0.227 0.654 -0.866", "Si 0.466 -1.558 -0.074", "Si -1.396 -2.297 1.161", "Si -3.400 -1.675 0.116", "Si -3.597 0.661 0.057", "Si -3.413 1.527 2.228", "Si -1.278 0.992 3.031", "Si -1.288 -1.336 3.296", "Si 0.342 1.615 1.436", "Si -1.898 1.591 -1.277", "F 0.262 0.019 -2.587", "F 3.137 1.535 -3.716", "O 2.576 -0.797 -3.598", "O 3.919 0.612 -0.038", "O 4.049 -1.677 -1.522", "H 1.937 1.574 -2.131", "H 0.724 -2.570 -1.143", "H 1.633 -1.634 0.855", "H -1.355 -3.787 1.277", "H -4.558 -2.263 0.849", "H -3.438 -2.219 -1.273", "H -4.929 1.021 -0.518", "H -3.611 3.004 2.177", "H -4.480 0.971 3.109", "H -1.081 1.637 4.366", "H -0.042 -1.802 3.972", "H -2.437 -1.779 4.137", "H 0.289 3.118 1.433", "H 1.652 1.317 2.112", "H -2.349 1.493 -2.699", "H -1.861 3.052 -0.961", "H 2.945 0.519 -3.704", "H 3.117 -1.178 -2.851", "H 1.666 -0.683 -3.233", "H 3.718 0.453 0.897", "H 3.092 1.012 -0.406", "H 4.059 -0.876 -0.936", "H 4.974 -1.823 -1.770"], "held point 1": ["O 1.184 0.746 -2.956", "Si -0.196 0.136 -2.289", "Si 0.183 -1.800 -1.002", "Si -1.731 -2.376 0.243", "Si -3.595 -1.180 -0.533", "Si -3.288 1.115 -0.147", "Si -2.906 1.485 2.138", "Si -0.980 0.366 2.872", "Si -1.417 -1.910 2.520", "Si 0.909 1.122 1.662", "Si -1.529 1.907 -1.497", "F -1.105 -0.451 -3.539", "F 3.301 -0.779 -2.987", "O 3.882 -1.070 1.102", "O 2.565 2.325 -1.038", "O 4.304 0.303 -1.157", "H 1.968 0.139 -3.057", "H 0.441 -2.893 -1.988", "H 1.382 -1.686 -0.138", "H -1.982 -3.836 0.051", "H -4.813 -1.645 0.190", "H -3.813 -1.438 -1.985", "H -4.528 1.835 -0.568", "H -2.776 2.959 2.343", "H -4.136 1.065 2.874", "H -0.975 0.527 4.367", "H -0.282 -2.749 3.009", "H -2.632 -2.372 3.255", "H 1.120 2.357 2.536", "H 1.902 0.232 2.423", "H -2.141 2.504 -2.724", "H -0.738 2.972 -0.833", "H 3.810 -0.289 -2.095", "H 3.159 -0.588 1.554", "H 3.489 -1.930 0.879", "H 1.995 2.012 -0.288", "H 2.078 1.998 -1.824", "H 4.163 -0.232 -0.323", "H 3.730 1.119 -1.052"], "intermediate 2": ["O 0.603 -0.195 -2.664", "Si -0.483 -0.904 -1.593", "Si 0.371 -2.559 -0.181", "Si -0.742 -2.684 1.888", "Si -3.011 -2.175 1.590", "Si -3.259 0.080 1.003", "Si -2.265 1.432 2.643", "Si 0.024 0.943 2.675", "Si 0.176 -1.244 3.497", "Si 0.721 0.814 0.424", "Si -2.324 0.456 -1.123", "F -1.239 -1.930 -2.732", "F 2.677 3.350 -2.818", "O 4.050 1.565 -1.243", "O 0.519 2.389 -3.255", "O 3.204 -0.751 -2.436", "H 1.572 -0.412 -2.556", "H 0.266 -3.924 -0.794", "H 1.828 -2.342 0.051", "H -0.638 -4.098 2.364", "H -3.759 -2.453 2.850", "H -3.596 -3.046 0.530", "H -4.719 0.387 0.913", "H -2.506 2.862 2.287", "H -2.938 1.198 3.955", "H 0.704 1.870 3.638", "H 1.599 -1.634 3.726", "H -0.535 -1.442 4.795", "H 0.737 2.269 0.004", "H 2.210 0.578 0.608", "H -1.950 1.894 -1.251", "H -3.432 0.243 -2.111", "H 1.745 2.941 -2.995", "H 3.587 2.248 -1.773", "H 3.512 1.477 -0.436", "H 0.531 1.412 -3.024", "H -0.143 2.785 -2.665", "H 3.579 0.059 -2.005", "H 3.325 -1.459 -1.785"], "saddle 2": ["O 0.214 -0.070 -2.839", "Si -0.835 -0.851 -1.836", "Si 0.362 -2.394 -0.503", "Si -0.500 -2.745 1.657", "Si -2.772 -2.175 1.730", "Si -3.014 0.125 1.345", "Si -1.785 1.303 2.969", "Si 0.500 0.804 2.809", "Si 0.722 -1.492 3.223", "Si 1.133 1.363 0.606", "Si -2.456 0.592 -0.895", "F -1.711 -1.827 -2.843", "F 2.824 3.215 -2.592", "O 3.599 1.348 -1.238", "O 0.386 2.534 -2.965", "O 2.923 -0.612 -2.974", "H 3.082 -1.522 -2.678", "H 0.363 -3.699 -1.227", "H 1.778 -1.948 -0.403", "H -0.348 -4.197 1.972", "H -3.338 -2.527 3.063", "H -3.522 -2.953 0.703", "H -4.457 0.477 1.505", "H -2.003 2.764 2.764", "H -2.384 0.959 4.293", "H 1.233 1.545 3.881", "H 2.150 -1.916 3.143", "H 0.241 -1.840 4.592", "H 0.128 0.425 -0.035", "H 0.381 2.667 0.446", "H -2.027 2.006 -1.065", "H -3.706 0.418 -1.695", "H 1.337 2.826 -2.807", "H 3.308 2.174 -1.826", "H 2.712 1.305 -0.384", "H 0.252 0.941 -2.875", "H -0.129 2.920 -2.240", "H 3.419 0.559 -1.823", "H 1.942 -0.502 -2.956"], "the products' complex": ["O -0.157 2.704 1.075", "Si 0.957 1.598 0.625", "Si 1.106 1.594 -1.733", "Si 2.122 -0.351 -2.587", "Si 3.304 -1.470 -0.898", "Si 1.822 -2.233 0.754", "Si 0.217 -3.650 -0.206", "Si -1.004 -2.544 -1.877", "Si 0.490 -1.764 -3.509", "Si -2.261 -0.782 -0.972", "Si 0.749 -0.430 1.825", "F -1.405 2.386 3.153", "F 2.442 2.139 1.095", "O 0.117 1.830 5.205", "O -3.621 1.908 1.734", "O -2.399 3.258 -0.491", "H -0.457 2.019 4.416", "H -0.245 1.768 -2.333", "H 1.929 2.777 -2.113", "H 3.067 0.049 -3.671", "H 4.038 -2.626 -1.482", "H 4.306 -0.548 -0.291", "H 2.585 -3.005 1.778", "H -0.702 -4.146 0.856", "H 0.896 -4.830 -0.811", "H -1.952 -3.509 -2.508", "H -0.252 -1.029 -4.572", "H 1.157 -2.935 -4.145", "H -3.185 -1.277 0.081", "H -1.353 0.215 -0.359", "H -0.678 -0.763 2.070", "H 1.400 -0.208 3.149", "H -0.662 2.587 1.977", "H -3.048 -0.095 -2.028", "H 0.720 1.132 4.909", "H -3.344 2.324 0.892", "H -2.839 2.049 2.320", "H -2.310 2.754 -1.314", "H -1.551 3.103 -0.015"]}, "run_times": ["search by a learned potential (OrbMol-v2) plus a model of solvation (39 atoms): 944 s on 32 vCPUs (AMD EPYC).", "convergence of saddles, with the descents to their ends, by B3LYP-D4 in C-PCM water, in PySCF, 4 runs (39 atoms): 1,115 to 4,788 s each on 32 vCPUs (AMD EPYC).", "relaxation of the lowest candidates by B3LYP-D4 in C-PCM water, in PySCF, 5 runs (39 atoms): 141 to 1,767 s each on 32 vCPUs (AMD EPYC, Intel Xeon).", "vibrations by B3LYP-D4 in C-PCM water, in PySCF, 16 runs (27 to 39 atoms): 783 to 2,372 s each on 32 vCPUs (AMD EPYC, Intel Xeon).", "search by a learned potential (OrbMol-v2) plus a model of solvation, 3 runs (12 to 29 atoms): 60 to 333 s each on 16 vCPUs (AMD EPYC).", "relaxation of the lowest candidates by B3LYP-D4 in C-PCM water, in PySCF, 2 runs (27 to 29 atoms): 78 to 715 s each on 16 vCPUs (AMD EPYC).", "relaxation of the lowest candidates by B3LYP-D4 in C-PCM water, in PySCF, 2 runs (2 to 12 atoms): 12 to 105 s each on 4 vCPUs (AMD EPYC).", "vibrations by B3LYP-D4 in C-PCM water, in PySCF, 2 runs (2 to 12 atoms): 7 to 189 s each on 4 vCPUs (AMD EPYC).", "search by a learned potential (OrbMol-v2) plus a model of solvation (2 atoms): 11 s on 4 vCPUs (AMD EPYC).", "def2-TZVPD single points in PySCF, in four functionals in SMD water, and in ωB97M-V also in C-PCM and a vacuum, 7 runs (39 atoms): 757 to 1,234 s each on 16 vCPUs (AMD EPYC, Intel Xeon).", "def2-TZVPD single points in PySCF, in four functionals in SMD water, and in ωB97M-V also in C-PCM and a vacuum, 2 runs (27 to 29 atoms): 598 to 718 s each on 8 vCPUs (AMD EPYC).", "def2-TZVPD single points in PySCF, in four functionals in SMD water, and in ωB97M-V also in C-PCM and a vacuum, 2 runs (2 to 12 atoms): 11 to 116 s each on 4 vCPUs (AMD EPYC, Intel Xeon)."]}